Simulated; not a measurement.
{"formula": "La4MgIn12", "space_group": "Im-3m", "property": "relaxed structure and formation energy", "method": {"name": "r²SCAN", "program": "dft", "known_error": "On alloys and other crystals with few anions or none in our tests, it missed measured formation enthalpies by 0.05 eV per atom and volumes by 1.5% on average. Its competing phases and elements may have used any of our builds. Put on one zero, their energies agreed within 0.13 meV per atom in nine of ten, but about one magnetic run in fifty ended in another state."}, "notes": ["A learned potential took the relaxation's first steps, and DFT finished it. No distortion of lower symmetry was looked for, except any that an order of spins or orbitals brings, so the crystal may be unstable against one.", "The hull is built from a list of measured and predicted phases of these elements, in the same method. Most of those were relaxed by a learned potential and then loosely by DFT, which in a few left the potential's cell as it was.", "The states at the Fermi level are averaged over about 0.1 eV.", "A label such as In1 counts that element's sites, in the structure's order.", "The formation energy is relative to double hcp La, hcp Mg and tetragonal In.", "Our list of phases has no other structure of this formula, so none was compared."], "structure": {"cell": {"a": 9.714}, "sites": [["La", "8c", 0.25, 0.25, 0.25], ["Mg", "2a", 0, 0, 0], ["In", "12d", 0.25, 0, 0.5], ["In", "12e", 0.3011, 0, 0]], "relaxed_in": "r²SCAN", "before_relaxation": {"source": "a calculated one from the Alexandria database", "space_group": "Im-3m", "cell": {"a": 9.742}, "sites": [["La", "8c", 0.25, 0.25, 0.25], ["Mg", "2a", 0, 0, 0], ["In", "12d", 0.25, 0, 0.5], ["In", "12e", 0.2983, 0, 0]]}}, "values": {"formation_energy_eV_per_atom": -0.556, "energy_above_hull_meV_per_atom": 11, "cohesive_energy_eV_per_atom": 3.28, "band_gap_eV": 0.0, "states_at_fermi_level_per_eV_per_atom": 0.62, "unenhanced_sommerfeld_coefficient_mJ_per_K2_per_mol_of_atoms": 1.47, "density_g_per_cm3": 7.09, "volume_Å3_per_atom": 26.96, "magnetic_order": "none", "dimensions_of_bonding": 3, "is_polar": false, "nearest_neighbours_Å": {"Mg–In": 2.92, "In–In": 3.1, "La–In": 3.43}, "neighbours": {"La": "12 In (6 at 3.43 and 6 at 3.47 Å) [distorted cuboctahedron]", "Mg": "6 In at 2.92 Å [octahedron]", "In1": "8 In (4 at 3.10 and 4 at 3.43 Å) and 4 La at 3.43 Å [cuboctahedron]", "In2": "1 Mg at 2.92 Å, 4 In at 3.10 Å and 4 La at 3.47 Å"}, "lowest_mixture_of_other_formulas": [{"formula": "LaIn3", "space_group": "P6_3/mmc", "share_of_atoms": 0.882, "formation_energy_eV_per_atom": -0.598, "structure_is_by_analogy": true}, {"formula": "LaMg2In2", "space_group": "I4/mmm", "share_of_atoms": 0.073, "formation_energy_eV_per_atom": -0.46, "structure_is_from": "OQMD"}, {"formula": "Mg2In", "space_group": "P-62m", "share_of_atoms": 0.044, "formation_energy_eV_per_atom": -0.13, "structure_is_from": "the Materials Project"}], "energy_above_that_mixture_meV_per_atom": 11}, "notes_on_the_results": {"notes": ["The relaxed crystal is itself among the listed phases, one from Alexandria.", "No lower state came from starting with parallel or opposed spins."]}, "run_times": {"relaxation_and_ground_state": ["The learned potential PET-MAD, first guess at the structure, which DFT may not use (17 atoms): 13 s on 4 vCPUs (AMD EPYC).", "r²SCAN single point, 6 runs (17 atoms): from 11 s (5×5×5 k-mesh, light settings) to 26 s (5×5×5 k-mesh, spin-polarised, light settings) on 4 vCPUs (AMD EPYC), summing to 1.8 min.", "r²SCAN single point, 3 runs (spin-polarised, light settings): from 13 s to 17 s (both of those: 34 atoms, 54 k-points) on 16 vCPUs (AMD EPYC), summing to 44 s.", "r²SCAN relaxation (17 atoms, 5×5×5 k-mesh, 4 steps): 10 s on 16 vCPUs (AMD EPYC).", "r²SCAN single point with band energies (17 atoms, 5×5×5 k-mesh, bands at 29 k-points): 10 s on 16 vCPUs (AMD EPYC).", "Together these used 25 vCPU-minutes."]}}